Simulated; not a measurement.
{"formula": "Li2U3O7(PO4)2", "space_group": "I4_1/amd", "property": "electronic permittivity and Born charges", "method": {"name": "HSE06 perturbation theory, with the ions held, on the structure from r²SCAN", "program": "dft", "known_error": "In our tests of HSE06 on 19 crystals without moments, the electronic permittivity was typically 2% from the measured one, and at worst 35% too low, but no tested crystal had Pa or a heavier actinide."}, "notes": ["The indices and the reflectance, at normal incidence, hold well below the gap and above the vibrations, and the polarisability is by Clausius and Mossotti's relation. A single permittivity is a mean over directions, and the single index and the reflectance follow from the mean electronic permittivity. The principal indices are listed lowest first, and the birefringence is their spread.", "Tensors have x along a and y in the plane of a and b, and a Born tensor is that of the atom at its site's listed position, with a row for each direction of the field. An element's sites are numbered in the structure's order.", "The structure's stability wasn't tested in HSE06.", "The values leave out spin–orbit coupling.", "The remaining notes are on the crystal's structure and ground state.", "Where empty 5f levels set the gap, that in r²SCAN can be far narrower than a hybrid functional's, and we haven't tested it against measurement.", "With spin–orbit coupling a gap in r²SCAN is usually too narrow, so it needn't be nearer the real one than the gap without."], "caution": "The crystal's structure or ground state is in some doubt; see the notes after the results.", "structure": {"origin_choice": 2, "cell": {"a": 7.146, "c": 25.244}, "sites": [["Li", "8e", 0, 0.25, 0.0605], ["U", "4a", 0, 0.75, 0.125], ["U", "8e", 0, 0.25, 0.2913], ["P", "8e", 0, 0.25, 0.1634], ["O", "4b", 0, 0.25, 0.375], ["O", "8e", 0, 0.25, 0.8049], ["O", "16h", 0, 0.0016, 0.7116], ["O", "16h", 0, 0.0788, 0.1266], ["O", "16h", 0, 0.0823, 0.5481]], "relaxed_in": "r²SCAN", "starting_structure": "a measured one from the Crystallography Open Database"}, "values": {"electronic_permittivity": 2.89, "refractive_index": 1.7, "principal_refractive_indices": [1.668, 1.668, 1.759], "birefringence": 0.091, "reflectance_below_the_gap": 0.067, "electronic_polarisability_Å3_per_formula_unit": 29.7, "electronic_permittivity_tensor": [[2.78, 0, 0], [0, 2.78, 0], [0, 0, 3.09]], "born_charges_e": [{"site": "Li", "mean": 1.24, "tensor": [[1.62, 0, 0], [0, 0.9, 0], [0, 0, 1.19]]}, {"site": "U1", "mean": 4.99, "tensor": [[5.04, 0, 0], [0, 5.04, 0], [0, 0, 4.89]]}, {"site": "U2", "mean": 5.38, "tensor": [[5.0, 0, 0], [0, 4.91, 0], [0, 0, 6.23]]}, {"site": "P", "mean": 3.9, "tensor": [[3.65, 0, 0], [0, 4.16, 0], [0, 0, 3.89]]}, {"site": "O1", "mean": -2.48, "tensor": [[-0.8, 0, 0], [0, -0.8, 0], [0, 0, -5.85]]}, {"site": "O2", "mean": -1.19, "tensor": [[-0.58, 0, 0], [0, -0.71, 0], [0, 0, -2.28]]}, {"site": "O3", "mean": -1.37, "tensor": [[-0.64, 0, 0], [0, -2.67, 0.07], [0, -0.4, -0.8]]}, {"site": "O4", "mean": -1.93, "tensor": [[-1.07, 0, 0], [0, -3.38, -0.68], [0, -0.78, -1.36]]}, {"site": "O5", "mean": -1.99, "tensor": [[-0.77, 0, 0], [0, -3.07, -0.4], [0, -0.09, -2.11]]}]}, "ground_state": {"method": "r²SCAN", "program": "dft", "energy_above_hull_meV_per_atom": 0, "magnetic_order": "none"}, "notes_on_the_results": {"notes": ["The remaining notes are on the crystal's structure and ground state.", "The ground state's band edges weren't searched for again with spin–orbit coupling, so its gap with that may be too wide."]}, "run_times": {"this_property": ["HSE06 single point (44 atoms, 9 k-points): 2.3 min on 16 vCPUs (Intel Xeon).", "HSE06 DFPT permittivity and Born charges with their ground state (44 atoms, 9 k-points): 8.7 min on 32 vCPUs (Intel Xeon).", "Together these used 5.2 vCPU-hours."]}}